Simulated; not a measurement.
{"formula": "TiVC", "space_group": "I-42d", "property": "plasma frequency and Fermi velocity", "method": {"name": "r²SCAN", "program": "The DFT code and BoltzTraP2 26.3.1", "known_error": "In our tests on 28 metals, its plasma frequencies missed the measured ones by 13% in the median and were mostly too high, most of all in the magnets Fe and FeSn, at 1.7 and 2.6 times the measured."}, "notes": ["BoltzTraP2 interpolated the bands from 876 irreducible k-points. The sums over the Fermi surface are at 300 K, without spin–orbit coupling. The plasma frequency is Drude's, unscreened. All electrons are taken to have one mean free path λ, which isn't calculated. Correlations that make electrons heavier are left out."], "values": {"plasma_frequency_eV": 2.78, "rms_fermi_velocity_1e5_m_per_s": 2.84, "resistivity_times_mean_free_path_1e-16_ohm_m2": 18.8, "lowest_plasma_frequency_eV": 2.5, "highest_plasma_frequency_eV": 3.25, "resistivity_times_mean_free_path_along_best_axis_1e-16_ohm_m2": 13.6, "resistivity_times_mean_free_path_along_worst_axis_1e-16_ohm_m2": 23.3}, "structure": {"cell": {"a": 6.899, "c": 6.049}, "sites": [["Ti", "8d", 0.0417, 0.25, 0.125], ["V", "8d", 0.4463, 0.25, 0.125], ["C", "8d", 0.7381, 0.25, 0.125]], "relaxed_in": "r²SCAN", "starting_structure": "a calculated one from the Alexandria database"}, "ground_state": {"method": "r²SCAN", "program": "dft", "energy_above_hull_meV_per_atom": 69, "magnetic_order": "none"}, "notes_on_the_results": {"notes": ["The plasma frequency is 2.50 eV in the ab plane and 3.25 along c, with a root mean square of 2.78.", "The resistivity times λ is 23.3 × 10⁻¹⁶ Ω m² in the ab plane and 13.6 along c, with a harmonic mean of 18.8."]}, "run_times": {"this_property": ["r²SCAN single point with band energies (12 atoms, 7×7×7 k-mesh, bands at 59 k-points): 22 s on 4 vCPUs (AMD EPYC).", "r²SCAN single point with band energies, 6 runs (12 atoms, 7×7×7 k-mesh): from 14 s (bands at 138 k-points) to 31 s (bands at 876 k-points) on 16 vCPUs (AMD EPYC), summing to 2.0 min.", "BoltzTraP2, band interpolation and Boltzmann transport, 4 runs (12 atoms, 7 bands): from 4 s (59 irreducible k-points) to 8 s (876 irreducible k-points) on 4 vCPUs (Intel Xeon), summing to 22 s.", "Together these used 34 vCPU-minutes."]}}